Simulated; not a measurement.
{"material": "amorphous Co₇₀Si₁₃B₁₂P₅", "nominal_atomic_percent": {"B": 12.0, "Co": 70.0, "P": 5.0, "Si": 13.0}, "how_its_cells_were_made": "The learned potential PET-OMat-S 1.0 cooled 4 melts of about 100 atoms (starting temperature 2300 to 2700 K) at 65 to 74 K/ps, with its pressure corrected to DFT's, to 45% of their starting temperature, and then to 300 K in a few ps. VASP, in r²SCAN at one k-point, with collinear spin from a ferromagnetic start, then relaxed each glass's atoms and volume at 0 K. So fast a quench leaves more disorder than a real glass has, and the composition may really crystallise or unmix.", "cell": "Number 1 of 4. One cell's values scatter about the glass's.", "atoms_in_the_cell": {"B": 12, "Co": 69, "P": 5, "Si": 13}, "structure": {"method": "A learned potential's quench, relaxed in r²SCAN by VASP.", "cubic_cell_side_angstrom": 10.054, "positions_angstrom": {"B": [[9.88, 3.51, 4.88], [3.28, 6.35, 7.35], [8.96, 4.59, 5.97], [10.05, 7.82, 5.52], [6.3, 3.38, 1.24], [0.94, 7.73, 0.25], [8.81, 5.46, 9.09], [2.56, 1.98, 3.47], [7.43, 1.33, 4.33], [4.52, 1.95, 3.19], [3.32, 4.9, 2.9], [7.31, 2.2, 7.39]], "Co": [[1.35, 1.87, 1.81], [9.66, 9.0, 7.04], [7.0, 0.21, 10.05], [9.55, 9.52, 4.48], [7.73, 3.06, 5.48], [5.35, 1.63, 1.18], [1.4, 8.87, 8.62], [3.89, 8.86, 3.75], [3.53, 7.9, 0.26], [1.76, 3.86, 0.05], [9.46, 9.35, 0.16], [6.79, 6.51, 2.67], [1.85, 9.49, 5.96], [8.54, 7.23, 4.34], [3.34, 5.42, 0.82], [9.66, 2.78, 6.89], [1.16, 1.8, 5.17], [5.78, 0.41, 3.54], [5.16, 1.77, 8.57], [0.13, 5.7, 0.54], [2.85, 0.61, 8.38], [1.59, 5.96, 2.49], [3.4, 3.14, 1.97], [8.7, 1.04, 8.48], [9.76, 7.22, 8.76], [1.66, 0.02, 3.55], [7.97, 4.21, 7.71], [4.7, 3.73, 10.04], [9.02, 1.79, 0.83], [3.68, 2.65, 6.69], [0.24, 8.01, 2.11], [5.89, 1.57, 5.73], [4.71, 6.0, 8.77], [5.2, 9.05, 5.73], [0.51, 5.0, 7.81], [7.03, 5.59, 5.99], [9.06, 2.28, 3.4], [7.14, 2.61, 9.55], [5.58, 8.85, 1.68], [0.79, 1.34, 9.51], [1.68, 2.78, 7.88], [9.52, 3.46, 9.35], [3.66, 0.95, 4.8], [3.65, 8.33, 7.84], [6.88, 4.98, 9.95], [7.48, 8.25, 6.25], [7.97, 8.85, 2.34], [5.33, 4.74, 2.33], [1.47, 7.07, 6.72], [8.19, 4.75, 3.95], [6.45, 2.79, 3.29], [2.08, 6.45, 9.06], [4.06, 6.82, 2.58], [1.5, 3.74, 3.58], [8.41, 0.82, 6.0], [3.98, 3.47, 4.35], [0.36, 5.59, 4.89], [1.77, 9.66, 0.77], [4.45, 4.98, 6.37], [2.78, 5.68, 4.66], [5.82, 8.2, 9.17], [7.29, 6.54, 8.25], [8.02, 7.27, 0.5], [1.47, 7.73, 4.22], [6.58, 0.14, 7.52], [8.14, 4.1, 1.69], [3.54, 0.48, 2.14], [5.21, 6.65, 4.64], [9.08, 6.49, 6.68]], "P": [[2.46, 8.2, 2.22], [0.7, 0.81, 7.27], [4.29, 0.48, 6.9], [5.9, 4.49, 4.55], [0.23, 3.72, 1.73]], "Si": [[1.88, 4.0, 5.89], [5.48, 7.14, 6.95], [7.99, 8.73, 8.57], [9.85, 0.23, 2.24], [3.09, 1.91, 0.09], [7.38, 1.04, 2.11], [4.57, 9.93, 9.83], [9.07, 6.17, 2.43], [3.38, 7.66, 5.61], [6.51, 8.39, 4.0], [5.51, 6.64, 0.76], [5.77, 4.0, 7.94], [3.14, 4.45, 8.31]]}}, "density": {"method": "The volume that VASP's r²SCAN gave after the learned potential's quench.", "known_error": "Against 31 measured amorphous metals it was 3% high on average, and its root-mean-square error in a change was 9%.", "g_per_cm3": 7.71}}